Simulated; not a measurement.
{"formula": "LiBa4CuO4(CO3)2", "space_group": "I-42m", "property": "lattice thermal conductivity", "of": {"temperature_K": 600}, "method": {"name": "the phonons' Boltzmann equation with three-phonon, four-phonon and isotope scattering, and wave-like tunnelling between branches, on forces from r²SCAN", "program": "The DFT code, phono3py 4.13 and FourPhonon 1.3, with our own scripts for the force constants", "known_error": "In our tests near 300 K, some in PBEsol, crystals that were too anharmonic for this method or had imaginary modes came out at 0.3 to 4 times the measured value."}, "notes": ["The crystal is taken as perfectly ordered, and any mixing of its elements on one kind of site, as in a solid solution, would usually lower the conductivity, and greatly if their masses differ widely.", "An element's sites are numbered in the order in which the structure lists them.", "Wavevectors q are in the reciprocal axes of the conventional cell.", "The remaining notes are on the crystal's structure and ground state.", "In our tests on oxides and fluorides of Cu or Ag that is beyond divalent, the gap in r²SCAN was typically 45 to 65% narrower than HSE06's, which may itself be too wide."], "caution": "Some of these results are doubtful; see the notes after them.", "values": {"conductivity_W_per_m_K": null}, "structure": {"cell": {"a": 5.761, "c": 15.256}, "sites": [["Li", "2a", 0, 0, 0], ["Ba", "8h", 0, 0.5, 0.1178], ["Cu", "2b", 0, 0, 0.5], ["C", "4e", 0, 0, 0.2262], ["O", "4e", 0, 0, 0.1409], ["O", "8i", 0.1381, 0.1381, 0.2666], ["O", "8i", 0.2269, 0.2269, 0.5015]], "relaxed_in": "r²SCAN", "starting_structure": "a calculated one from the Materials Project"}, "ground_state": {"method": "r²SCAN", "program": "dft", "energy_above_hull_meV_per_atom": 0, "magnetic_order": "none"}, "notes_on_the_results": {"notes": ["The conductivity isn't settled, since at 600 K the calculated widths of its phonons are on average 49.9% of their frequencies, counting none as over 100%, and we trust this perturbation theory only up to 8%. Without four-phonon scattering, whose calculated rates are unsure once they are so high, the mean width would be 8.6%. The fitted force constants give no imaginary phonon.", "The solution itself came to 0.85 W/(m K), as a mean over directions. That and the figures below may be far off, and count as no values. In our tests, crystals that were too anharmonic mostly came out at 0.4 to 0.9 times their measured conductivities, but CuI at 4 times. The force constants were fitted to the forces in 78 randomly displaced supercells, with Born charges found by perturbation theory with r²SCAN.", "By direction, the solution came to 0.90 W/(m K) in the plane of a and b, and 0.76 along c.", "The heat capacity is 2.62 MJ/(m³ K). In displacements as large as classical thermal motion's, the cubic forces are 20% of the harmonic ones. The strongest bonds set that figure, which says little of a loosely held atom. Over all the modes, most of which carry little heat, the phonons' widths are on average 49.9% of their frequencies, and would be 8.6% without four-phonon scattering. Four-phonon collisions make 51% of the scattering of those that carry the heat.", "Half of the heat is carried by phonons below 115 cm⁻¹, and nine tenths below 482, in a spectrum that reaches 1483 and whose widest gap runs from 1078 to 1388. Half is carried by free paths of over 0.68 nm, in modes that hold 1.7% of the heat capacity. Half is carried by phonons that are faster than 2.3 km/s, and half by those that live longer than 0.31 ps. These medians follow whichever modes still carry the heat, so more scattering can raise them.", "By frequency, in steps of 100 cm⁻¹ from zero, the shares of the heat are 49, 8, 5, 16, 14 and 8%, with 1% above 600. By branch, counted from the lowest at each wavevector, the first 6 carry 15, 17, 14, 0, 0 and 1%, and the other 48 together 53%.", "These are the 8 modes with the largest shares of the heat on this mesh of 486 wavevectors, each with its number of equivalent wavevectors, its frequency, speed and lifetime, and their joint share: branch 3 at q = (1/9, 0, 0), ×4, 33 cm⁻¹, 5.0 km/s, 3.3 ps, 11.6%; branch 1 at q = (1/9, 0, 0), ×4, 15 cm⁻¹, 2.3 km/s, 3.8 ps, 2.9%; branch 2 at q = (1/9, 0, 1/3), ×8, 27 cm⁻¹, 2.7 km/s, 1.4 ps, 2.7%; branch 2 at q = (1/9, 0, 0), ×4, 17 cm⁻¹, 2.5 km/s, 2.9 ps, 2.6%; branch 2 at q = (1/9, 1/9, 0), ×4, 28 cm⁻¹, 3.0 km/s, 2.2 ps, 2.4%; branch 1 at q = (1/9, 1/9, 1/3), ×8, 30 cm⁻¹, 2.5 km/s, 1.3 ps, 1.8%; branch 1 at q = (1/9, 1/9, 0), ×4, 22 cm⁻¹, 2.5 km/s, 2.4 ps, 1.8%; branch 1 at q = (1/9, 0, 1/3), ×8, 24 cm⁻¹, 2.4 km/s, 1.1 ps, 1.7%. The modes nearest Γ also stand for the longer waves that the mesh misses, so their shares, and those of the lowest frequencies, depend on the mesh. The four-phonon rates are sampled at random, so the lifetime and share of a mode that is scattered mostly that way can be far off.", "It would be 51% higher without four-phonon scattering, the same with one isotope of each element, and the same by relaxation times, which treat every collision as resisting the flow. Tunnelling between modes gives 80% of it, or 0.69 W/(m K), which is left out of the shares of the heat above. Our own correction for the longest sound waves, which phono3py's mesh samples poorly, gives 2% of the conductivity. In grains of 100 nm, whose walls scatter every phonon, it is 0.85 W/(m K), or 100% as much. That includes 0.69 W/(m K) of tunnelling, which was calculated again with the walls' scattering added to the modes' widths. Of the heat in those grains, tunnelling aside, half is carried below 128 cm⁻¹ and nine tenths below 484, and the lowest three branches carry 44%. With tunnelling, the conductivity within such a grain is 0.89 W/(m K) along a, 0.89 along b and 0.76 along c. Tunnelling isn't calculated again for the mean values without four-phonon scattering and with one isotope of each element, but is held at 0.69 W/(m K).", "By the fitted force constants, the lowest optical mode at Γ is 65 cm⁻¹, with 72% of its kinetic energy on O (68% on O2) and 23% on Ba; and the lowest mode of the waves that double the cell, at the zone-boundary point q = (0, 0, 1), is 35 cm⁻¹, moving the atoms mostly perpendicular to c, with 67% of its kinetic energy on Ba and 23% on O (14% on O2). Under 40 cm⁻¹ the fit can be off by tens of cm⁻¹, and can hide a weak instability. A mode can be low because its atoms are heavy, so these shares needn't show which atom is held most loosely.", "At 600 K its phonons are strongly damped. Heat then also shifts their frequencies, which is left out, and can change the value by a third or more. The widths and the four-phonon share may be too high, and the conductivity too low, since the crystal has stiff bonds, with phonons up to 1483 cm⁻¹, and where such bonds swing, as in a molecular ion, this method can overstate four-phonon scattering.", "A separate calculation of its harmonic spectrum, by frozen waves, found no imaginary mode at its own wavevectors."]}, "run_times": {"this_property": ["Drawing of randomly displaced supercells: 2 s on 4 vCPUs (AMD EPYC).", "r²SCAN single point, 76 runs: from 8 s (54 atoms, 12 k-points) to 28 s (90 atoms, 12 k-points) on 16 vCPUs (AMD EPYC), summing to 18 min.", "r²SCAN single point, 6 runs (54 atoms, 6 k-points): 16 to 18 s each on 4 vCPUs (AMD EPYC), summing to 1.8 min.", "r²SCAN DFPT permittivity and Born charges with their ground state (18 atoms, 75 k-points, further k-points of its own for the field's response): 19 s on 16 vCPUs (AMD EPYC).", "phono3py and FourPhonon, phonon Boltzmann transport with three-phonon scattering and randomly sampled four-phonon processes, after a fit of force constants to given forces (18 atoms, 486 three-phonon q-points): 5.0 min on 16 vCPUs (AMD EPYC).", "Together these used 6.2 vCPU-hours."]}}